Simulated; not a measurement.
{"formula": "C11H15NO4", "space_group": "P2_1", "property": "electric field gradients and quadrupole couplings", "method": {"name": "r²SCAN+rVV10", "program": "dft", "known_error": "In our tests on 74 crystals, 83 quadrupole couplings of various elements lay typically 10% from the measured ones, and within 25% four times in five, though small ones can be far off."}, "notes": ["The gradients are for atoms at rest. Vzz is the tensor's principal value of largest size. A coupling is the size of eQVzz/h, for the isotope's tabulated quadrupole moment Q (Stone, IAEA, INDC(NDS)-0833, 2021). A site's number counts its element's sites in the structure's order.", "Our tests had no ²H, and no ¹⁴N in a molecule. Where water or a CH₃, NH₃ or NH₄ group turns, a measured coupling is an average, and can be far smaller.", "The remaining notes are on the crystal's structure and ground state.", "In a crystal of molecules, the gap in r²SCAN+rVV10 was typically 35 to 45% narrower than by G₀W₀ in our tests."], "caution": "Some of these results are doubtful; see the notes after them.", "values": {"sites": {"C1": {"Vzz_1e21_V_per_m2": 2.39, "asymmetry": 0.12}, "C2": {"Vzz_1e21_V_per_m2": 1.45, "asymmetry": 0.55}, "C3": {"Vzz_1e21_V_per_m2": 3.24, "asymmetry": 0.18}, "C4": {"Vzz_1e21_V_per_m2": -3.53, "asymmetry": 0.26}, "C5": {"Vzz_1e21_V_per_m2": 3.57, "asymmetry": 0.04}, "C6": {"Vzz_1e21_V_per_m2": 3.54, "asymmetry": 0.34}, "C7": {"Vzz_1e21_V_per_m2": 2.29, "asymmetry": 0.29}, "C8": {"Vzz_1e21_V_per_m2": 3.6, "asymmetry": 0.17}, "C9": {"Vzz_1e21_V_per_m2": 3.67, "asymmetry": 0.32}, "C10": {"Vzz_1e21_V_per_m2": 3.83, "asymmetry": 0.36}, "C11": {"Vzz_1e21_V_per_m2": 3.59, "asymmetry": 0.21}, "H1": {"Vzz_1e21_V_per_m2": 2.87, "asymmetry": 0.07, "isotope": "2H", "quadrupole_coupling_size_MHz": 0.199, "highest_NQR_line_MHz": 0.152}, "H2": {"Vzz_1e21_V_per_m2": 2.26, "asymmetry": 0.2, "isotope": "2H", "quadrupole_coupling_size_MHz": 0.156, "highest_NQR_line_MHz": 0.125}, "H3": {"Vzz_1e21_V_per_m2": 2.67, "asymmetry": 0.06, "isotope": "2H", "quadrupole_coupling_size_MHz": 0.185, "highest_NQR_line_MHz": 0.141}, "H4": {"Vzz_1e21_V_per_m2": 2.7, "asymmetry": 0.06, "isotope": "2H", "quadrupole_coupling_size_MHz": 0.187, "highest_NQR_line_MHz": 0.143}, "H5": {"Vzz_1e21_V_per_m2": 2.73, "asymmetry": 0.06, "isotope": "2H", "quadrupole_coupling_size_MHz": 0.189, "highest_NQR_line_MHz": 0.145}, "H6": {"Vzz_1e21_V_per_m2": 2.93, "asymmetry": 0.03, "isotope": "2H", "quadrupole_coupling_size_MHz": 0.203, "highest_NQR_line_MHz": 0.154}, "H7": {"Vzz_1e21_V_per_m2": 2.57, "asymmetry": 0.07, "isotope": "2H", "quadrupole_coupling_size_MHz": 0.178, "highest_NQR_line_MHz": 0.136}, "H8": {"Vzz_1e21_V_per_m2": 2.74, "asymmetry": 0.05, "isotope": "2H", "quadrupole_coupling_size_MHz": 0.189, "highest_NQR_line_MHz": 0.144}, "H9": {"Vzz_1e21_V_per_m2": 2.7, "asymmetry": 0.07, "isotope": "2H", "quadrupole_coupling_size_MHz": 0.187, "highest_NQR_line_MHz": 0.143}, "H10": {"Vzz_1e21_V_per_m2": 2.74, "asymmetry": 0.05, "isotope": "2H", "quadrupole_coupling_size_MHz": 0.189, "highest_NQR_line_MHz": 0.144}, "H11": {"Vzz_1e21_V_per_m2": 2.14, "asymmetry": 0.01, "isotope": "2H", "quadrupole_coupling_size_MHz": 0.148, "highest_NQR_line_MHz": 0.112}, "H12": {"Vzz_1e21_V_per_m2": 2.89, "asymmetry": 0.09, "isotope": "2H", "quadrupole_coupling_size_MHz": 0.2, "highest_NQR_line_MHz": 0.154}, "H13": {"Vzz_1e21_V_per_m2": 2.64, "asymmetry": 0.08, "isotope": "2H", "quadrupole_coupling_size_MHz": 0.182, "highest_NQR_line_MHz": 0.14}, "H14": {"Vzz_1e21_V_per_m2": 2.47, "asymmetry": 0.04, "isotope": "2H", "quadrupole_coupling_size_MHz": 0.17, "highest_NQR_line_MHz": 0.13}, "H15": {"Vzz_1e21_V_per_m2": 2.67, "asymmetry": 0.04, "isotope": "2H", "quadrupole_coupling_size_MHz": 0.185, "highest_NQR_line_MHz": 0.141}, "O1": {"Vzz_1e21_V_per_m2": 13.5, "asymmetry": 0.55, "isotope": "17O", "quadrupole_coupling_size_MHz": 8.35, "highest_NQR_line_MHz": 2.38}, "O2": {"Vzz_1e21_V_per_m2": -10.2, "asymmetry": 0.98, "isotope": "17O", "quadrupole_coupling_size_MHz": 6.3, "highest_NQR_line_MHz": 1.67}, "O3": {"Vzz_1e21_V_per_m2": -13.4, "asymmetry": 0.47, "isotope": "17O", "quadrupole_coupling_size_MHz": 8.28, "highest_NQR_line_MHz": 2.39}, "O4": {"Vzz_1e21_V_per_m2": -18.9, "asymmetry": 0.88, "isotope": "17O", "quadrupole_coupling_size_MHz": 11.7, "highest_NQR_line_MHz": 3.16}, "N": {"Vzz_1e21_V_per_m2": -2.82, "asymmetry": 0.83, "Vzz_axis": "at 44° to the line to its nearest atom, an H", "isotope": "14N", "quadrupole_coupling_size_MHz": 1.39, "highest_NQR_line_MHz": 1.33}}}, "structure": {"cell": {"a": 6.641, "b": 7.67, "c": 10.57, "beta": 98.99}, "sites": [["C", "2a", 0.0221, -0.0018, 0.057], ["C", "2a", 0.0624, 0.5959, 0.739], ["C", "2a", 0.108, 0.5, 0.8525], ["C", "2a", 0.1192, 0.195, 0.281], ["C", "2a", 0.2033, 0.0935, 0.0799], ["C", "2a", 0.2015, 0.5928, 0.6408], ["C", "2a", 0.2517, 0.1911, 0.1906], ["C", "2a", 0.2959, 0.6942, 0.2683], ["C", "2a", 0.3083, 0.0529, 0.7269], ["C", "2a", 0.4079, 0.6916, 0.1544], ["C", "2a", 0.4099, 0.0441, 0.6085], ["H", "2a", 0.0159, 0.4221, 0.0299], ["H", "2a", 0.0496, 0.2788, 0.4349], ["H", "2a", 0.2005, 0.5788, 0.2709], ["H", "2a", 0.2029, 0.8112, 0.2683], ["H", "2a", 0.2086, 0.9407, 0.7301], ["H", "2a", 0.2491, 0.4268, 0.8683], ["H", "2a", 0.2173, 0.1728, 0.7259], ["H", "2a", 0.307, 0.0907, 0.0102], ["H", "2a", 0.2997, 0.6784, 0.0662], ["H", "2a", 0.2993, 0.0526, 0.5211], ["H", "2a", 0.3592, 0.6858, 0.4641], ["H", "2a", 0.3909, 0.2665, 0.2074], ["H", "2a", 0.4924, 0.8137, 0.1512], ["H", "2a", 0.4728, 0.3093, 0.6051], ["H", "2a", 0.4996, 0.9253, 0.6076], ["O", "2a", 0.1682, 0.2948, 0.3863], ["O", "2a", 0.1561, 0.6958, 0.5445], ["O", "2a", 0.3536, 0.4952, 0.6552], ["O", "2a", 0.4566, 0.0465, 0.8398], ["N", "2a", 0.4459, 0.6931, 0.3892]], "relaxed_in": "r²SCAN+rVV10", "starting_structure": "a measured one from the Crystallography Open Database"}, "ground_state": {"method": "r²SCAN+rVV10", "program": "dft", "energy_above_hull_meV_per_atom": 163, "magnetic_order": "none"}, "notes_on_the_results": {"notes": ["By Löwdin's projections, N's p orbital along the axis of Vzz holds 1.42 electrons, and the two across it 1.27 each on average. These counts move charge from anions to cations, so they compare only between sites with like neighbours, and to about 0.03 electron. In our tests an imbalance of under 0.2 electron followed the gradient poorly.", "Where the asymmetry is near 1, Vzz's sign and axis say little.", "The remaining notes are on the crystal's structure and ground state.", "Its volume ends 6% smaller than in the measured structure from which it began. The calculation leaves out thermal and zero-point expansion."]}, "run_times": {"this_property": ["r²SCAN+rVV10 single point with electric field gradients (62 atoms, 80 k-points): 24 s on 16 vCPUs (AMD EPYC).", "r²SCAN+rVV10 single point (62 atoms, 80 k-points): 33 s on 16 vCPUs (AMD EPYC).", "Together these used 15 vCPU-minutes."]}}